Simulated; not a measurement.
{"formula": "Hf3Ti7Ga3Sb3", "space_group": "P-62m", "property": "relaxed structure and formation energy", "method": {"name": "r²SCAN", "program": "dft", "known_error": "On alloys and other crystals with few anions or none in our tests, it missed measured formation enthalpies by 0.05 eV per atom and volumes by 1.5% on average. Its competing phases and elements may have used any of our builds. Put on one zero, their energies agreed within 0.13 meV per atom in nine of ten, but about one magnetic run in fifty ended in another state."}, "notes": ["A learned potential took the relaxation's first steps, and DFT finished it. No distortion of lower symmetry was looked for, except any that an order of spins or orbitals brings, so the crystal may be unstable against one.", "The values with spin–orbit coupling rest on a further run, with no atom moved. All the others leave it out.", "The hull is built from a list of measured and predicted phases of these elements, in the same method. Most of those were relaxed by a learned potential and then loosely by DFT, which in a few left the potential's cell as it was.", "In our tests the cohesive energies of 22 transition metals missed by 0.4 eV per atom on average, and a compound carries its elements' errors in proportion.", "The states at the Fermi level are averaged over about 0.1 eV.", "A label such as Ti1 counts that element's sites, in the structure's order.", "Our list of phases has no other structure of this formula, so none was compared.", "This is the lowest state found from ten collinear starts."], "values": {"formation_energy_eV_per_atom": -0.557, "energy_above_hull_meV_per_atom": 45, "cohesive_energy_eV_per_atom": 4.81, "band_gap_eV": 0.0, "states_at_fermi_level_per_eV_per_atom": 0.52, "unenhanced_sommerfeld_coefficient_mJ_per_K2_per_mol_of_atoms": 1.22, "density_g_per_cm3": 8.17, "volume_Å3_per_atom": 18.36, "magnetic_order": "none", "formation_energy_with_spin_orbit_eV_per_atom": -0.557, "band_gap_with_spin_orbit_eV": 0.0, "states_at_fermi_level_with_spin_orbit_per_eV_per_atom": 0.52, "dimensions_of_bonding": 3, "is_polar": false, "nearest_neighbours_Å": {"Ti–Ti": 2.56, "Ti–Ga": 2.7, "Ti–Sb": 2.79, "Hf–Sb": 2.81}, "neighbours": {"Hf": "3 Sb (2 at 2.81 and 1 at 2.87 Å), 2 Ga at 2.93 Å, 2 Hf at 3.23 Å and 8 Ti (4 at 3.32 and 4 at 3.42 Å)", "Ti1": "3 Ga (2 at 2.70 and 1 at 2.85 Å), 2 Sb at 2.92 Å, 4 Ti at 3.26 Å and 4 Hf at 3.32 Å", "Ti2": "5 Ti (1 at 2.56, 1 at 2.79 and 3 at 3.26 Å), 3 Ga at 2.79 Å, 3 Sb at 2.79 Å and 3 Hf at 3.42 Å", "Ga": "7 Ti (2 at 2.70, 4 at 2.79 and 1 at 2.85 Å), 2 Hf at 2.93 Å and 2 Sb at 3.15 Å", "Sb": "6 Ti (4 at 2.79 and 2 at 2.92 Å), 3 Hf (2 at 2.81 and 1 at 2.87 Å) and 2 Ga at 3.15 Å"}, "lowest_mixture_of_other_formulas": [{"formula": "Ti5GaSb2", "space_group": "I4/mcm", "share_of_atoms": 0.6, "formation_energy_eV_per_atom": -0.617, "structure_is_from": "OQMD"}, {"formula": "Hf3Ti2Ga3", "space_group": "P6_3/mcm", "share_of_atoms": 0.25, "formation_energy_eV_per_atom": -0.56, "structure_is_from": "the Materials Project"}, {"formula": "Hf5GaSb2", "space_group": "I4/mcm", "share_of_atoms": 0.15, "formation_energy_eV_per_atom": -0.61, "structure_is_from": "our own calculations"}], "energy_above_that_mixture_meV_per_atom": 45}, "structure": {"cell": {"a": 7.964, "c": 5.349}, "sites": [["Hf", "3f", 0.2345, 0, 0], ["Ti", "3g", 0.7423, 0, 0.5], ["Ti", "4h", "1/3", "2/3", 0.2604], ["Ga", "3g", 0.3849, 0, 0.5], ["Sb", "3f", 0.5948, 0, 0]], "relaxed_in": "r²SCAN", "before_relaxation": {"source": "a calculated one, made by putting other elements into a structure from the Materials Project or the Crystallography Open Database and relaxing it with the learned potential PET-OMat", "space_group": "P-62m", "cell": {"a": 8.01, "c": 5.373}, "sites": [["Hf", "3f", 0.2318, 0, 0], ["Ti", "3g", 0.7445, 0, 0.5], ["Ti", "4h", "1/3", "2/3", 0.2613], ["Ga", "3g", 0.3847, 0, 0.5], ["Sb", "3f", 0.5938, 0, 0]]}}, "notes_on_the_results": {"notes": ["The formation energy is relative to hcp Hf, ω-Ti (lower in r²SCAN than its usual form), α-Ga and rhombohedral Sb."]}, "run_times": {"relaxation_and_ground_state": ["The learned potential PET-MAD, first guess at the structure, which DFT may not use (16 atoms): 9 s on 4 vCPUs (Intel Xeon).", "r²SCAN single point, 7 runs (16 atoms): from 21 s (200 k-points, light settings) to 71 s (200 k-points, spin-polarised, light settings) on 4 vCPUs, summing to 6.0 min.", "r²SCAN single point, 9 runs: from 13 s (16 atoms, 490 k-points) to 5.1 min (32 atoms, 245 k-points, spin-polarised) on 16 vCPUs, summing to 15 min.", "r²SCAN relaxation (16 atoms, 175 k-points, 5 steps): 14 s on 16 vCPUs (AMD EPYC).", "r²SCAN single point with band energies (16 atoms, 200 k-points, bands at 96 k-points): 24 s on 16 vCPUs (AMD EPYC).", "r²SCAN single point with density of states (16 atoms, 96 k-points, 768-point k-mesh for the density of states): 17 s on 16 vCPUs (AMD EPYC).", "r²SCAN+SOC single point with density of states (16 atoms, 96 k-points, 768-point k-mesh for the density of states): 71 s on 16 vCPUs (AMD EPYC).", "Together these used 5.1 vCPU-hours."]}}